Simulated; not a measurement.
{"formula": "Mg4Zn3Sb2O12", "space_group": "C2/c", "property": "spin–orbit splittings at the band edges", "method": {"name": "r²SCAN with spin–orbit coupling", "program": "dft", "known_error": "In our tests on 11 semiconductors with no atom heavier than tellurium, r²SCAN's split-off energies were typically 5% under the measured ones (in Carrier and Wei, arXiv:cond-mat/0403409), while its gaps are usually too narrow, and its spin splittings have had only one test against measurement (Sakano et al., arXiv:1205.3005)."}, "notes": ["The bands, and so the gap, were made self-consistent with spin–orbit coupling, with no atom moved.", "The crystal has an inversion, which with time reversal keeps every level twofold, so no band's spins are split.", "The remaining notes are on the crystal's structure and ground state.", "The gap of an oxide of Zn, Cd, In or tetravalent Sn in r²SCAN is often half the real one."], "structure": {"cell": {"a": 8.561, "b": 8.569, "c": 13.384, "beta": 107.31}, "sites": [["Mg", "4a", 0, 0, 0], ["Mg", "4c", 0.25, 0.25, 0], ["Mg", "8f", 0.0786, 0.2415, 0.1621], ["Zn", "4e", 0, 0.8594, 0.25], ["Zn", "8f", 0.156, 0.3564, 0.5749], ["Sb", "8f", 0.1729, 0.4947, 0.3361], ["O", "8f", 0.0181, 0.2341, 0.0074], ["O", "8f", 0.0737, 0.4924, 0.1757], ["O", "8f", 0.0989, -0.0011, 0.6676], ["O", "8f", 0.1567, 0.2654, 0.3268], ["O", "8f", 0.1766, 0.2751, 0.8364], ["O", "8f", 0.2471, 0.4984, 0.9898]], "relaxed_in": "r²SCAN", "starting_structure": "a guess, made by putting other elements into another crystal's structure, and relaxing or resizing it with learned potentials"}, "values": {"r²SCAN_gap_without_the_coupling_eV": 2.5, "r²SCAN_gap_with_the_coupling_eV": 2.5, "valence_top_at": "Γ", "conduction_bottom_at": "Γ", "valence_spin_splitting_meV": 0, "valence_spin_splitting_coefficient_α_eV_Å": 0, "conduction_spin_splitting_meV": 0, "conduction_spin_splitting_coefficient_α_eV_Å": 0}, "ground_state": {"method": "r²SCAN", "program": "dft", "energy_above_hull_meV_per_atom": 2, "magnetic_order": "none"}, "notes_on_the_results": {"notes": ["Without the coupling, neither edge is a threefold level that lies clear of the other bands, so no split-off energy is given."]}, "run_times": {"this_property": ["r²SCAN+SOC single point with band energies (42 atoms, 24 k-points, with a search for the band edges over many further k-points): 44 s on 16 vCPUs (AMD EPYC)."]}}